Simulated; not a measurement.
{"formula": "K4Si23", "space_group": "Pm-3n", "property": "sound speeds, the Debye temperature, and rough estimates of the thermal conductivity", "method": {"name": "Christoffel's equation for sound, starting from the crystal as relaxed in PBE", "program": "dft", "run_in": "PBE", "by_quantity": ["Debye temperature, longitudinal speed of sound, transverse speed of sound: PBE, from the elastic constants"], "in_general": "The elastic constants, from strained cells in the ground state's own method, give the speeds and the Debye temperature. Cahill's model gives the conductivity of a glass, and Slack's formula a rough one for the crystal, with no scattering calculated and the anharmonicity guessed from Poisson's ratio. In our test on 51 measured crystals, with r²SCAN's elastic constants, Slack's was typically off by a factor of 2.6, either way. The ground state's own program gives the stresses. Our own scripts fit the elastic constants to them, and apply the published formulas."}, "structure": {"cell": {"a": 10.348}, "sites": [["K", "2a", 0, 0, 0], ["K", "6c", 0.25, 0, 0.5], ["Si", "6d", 0.25, 0.5, 0], ["Si", "16i", 0.1848, 0.1848, 0.1848], ["Si", "24k", 0, 0.1186, 0.3066]], "relaxed_in": "PBE", "starting_structure": "a calculated one from the Materials Project"}, "values": {"longitudinal_sound_speed_of_a_polycrystal_in_km/s": 7.63, "shear_sound_speed_of_a_polycrystal_in_km/s": 4.64, "Debye_mean_of_the_sound_speeds_in_km/s": 5.12, "highest_sound_speed_in_any_direction_in_km/s": 7.78, "lowest_sound_speed_in_any_direction_in_km/s": 4.38, "acoustic_impedance_of_a_polycrystal_in_MRayl": 18.4, "Debye_temperature_from_the_elastic_constants_in_K": 557, "least_lattice_thermal_conductivity_at_300_K_by_Cahill's_model_in_W/(m_K)": 1.04, "lattice_thermal_conductivity_at_300_K_by_Slack's_formula_in_W/(m_K)": null}, "notes_on_the_results": {"notes": ["Sound, from the elastic constants by the DFT code's PBE: in a polycrystal 7.63 km/s lengthwise and 4.64 in shear, from a bulk modulus of 71.1 GPa, a shear modulus of 51.8 GPa and a density of 2.40 g/cm³. Its acoustic impedance is 18.4 MRayl.", "The three waves' speeds in km/s are 7.42, 4.82 and 4.82 along a. Over all directions they range from 4.38 to 7.78.", "Debye temperature: 557 K, from a mean speed of 5.12 km/s, which is over the single crystal's directions and weights the slowest waves most.", "Cahill's model gives 1.04 W/(m K) at 300 K for the conductivity that its lattice would have as a glass, which is roughly the least that it could have.", "In PBE it is a metal, whose electrons carry and scatter heat, so Slack's estimate is left out."]}, "run_times": {"this_calculation": ["PBE relaxation in a fixed cell for the elastic constants, 2 runs (54 atoms, 7×7×7 k-mesh, 5 steps): 2.7 to 3.1 min each on 16 vCPUs (AMD EPYC)."]}}